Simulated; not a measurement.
{"formula": "C7H8ClN3O4S2", "space_group": "P2_1", "property": "band gap", "method": {"name": "HSE06, without phonons or spin–orbit coupling, but for the values that name the coupling", "program": "dft", "known_error": "In our tests on crystals of molecules or rare-gas atoms, HSE06's gap was 2 to 4.6 eV narrower than our G₀W₀'s and 3.8 narrower than one measured band gap, though 0.3 above one edge of absorption."}, "notes": ["HSE06's band edges were sought on its k-mesh, at points where the ground state's bands lie at or near their edges, and where its own levels pointed to a narrower gap. So a place that symmetry doesn't fix is usually taken from those bands, and is only rough.", "Coordinates of k are in the reciprocal axes of the conventional cell."], "structure": {"cell": {"a": 7.219, "b": 8.475, "c": 9.9, "beta": 111.1}, "sites": [["C", "2a", 0.0091, 0, 0.0811], ["C", "2a", 0.0001, 0.5268, 0.5432], ["C", "2a", 0.068, 0.9951, 0.3426], ["C", "2a", 0.1164, 0.9932, 0.5976], ["C", "2a", 0.2635, 0.9343, 0.3809], ["C", "2a", 0.3101, 0.9323, 0.6345], ["C", "2a", 0.382, 0.9061, 0.5237], ["H", "2a", 0.0286, 0.381, 0.9626], ["H", "2a", 0.0707, 0.5839, 0.0031], ["H", "2a", 0.1482, 0.5733, 0.568], ["H", "2a", 0.1819, 0.5787, 0.8128], ["H", "2a", 0.2666, 0.1368, 0.1496], ["H", "2a", 0.385, 0.0371, 0.9624], ["H", "2a", 0.4437, 0.6206, 0.1023], ["H", "2a", 0.4679, 0.3628, 0.45], ["O", "2a", 0.2952, 0.7422, 0.1853], ["O", "2a", 0.3491, 0.3381, 0.1974], ["O", "2a", 0.3586, 0.7581, 0.8624], ["O", "2a", 0.4406, 0.4419, 0.7128], ["N", "2a", 0.0492, 0.5257, 0.7949], ["N", "2a", 0.2221, 0.0231, 0.1169], ["N", "2a", 0.4952, 0.0214, 0.9225], ["S", "2a", 0.3539, 0.8988, 0.2426], ["S", "2a", 0.4604, 0.8772, 0.8114], ["Cl", "2a", 0.014, 0.0283, 0.7279]], "relaxed_in": "r²SCAN+rVV10", "starting_structure": "a measured one from the Crystallography Open Database"}, "values": {"band_gap_eV": 4.27, "gap_type": "indirect, but nearly direct", "valence_top_at": "near k = (0.44, 0, −0.33)", "conduction_bottom_at": "Γ", "least_direct_gap_eV": 4.29, "least_direct_gap_at": "Γ", "band_gap_with_spin_orbit_eV": 4.27}, "ground_state": {"method": "r²SCAN+rVV10", "program": "dft", "energy_above_hull_meV_per_atom": 282, "band_gap_eV": 3.49, "magnetic_order": "none"}, "notes_on_the_results": {"notes": ["Spin–orbit coupling doesn't change the gap in r²SCAN on this structure, and so is taken not to change HSE06's."]}, "run_times": {"this_property": ["HSE06 single point with band energies (50 atoms, 12 k-points, bands at 8 k-points): 39 s on 16 vCPUs (AMD EPYC).", "r²SCAN single point, 2 runs (50 atoms): 7 s (20 k-points) and 55 s (72 k-points) on 16 vCPUs.", "r²SCAN single point with band energies, 2 runs (50 atoms, 20 k-points): 20 s (bands at 35 k-points) and 64 s (bands at 88 k-points) on 16 vCPUs.", "r²SCAN+SOC single point with band energies (50 atoms, 20 k-points, with a search for the band edges over many further k-points): 2.4 min on 16 vCPUs (AMD EPYC).", "Together these used 87 vCPU-minutes.", "Of these, the runs added for a study of the band edges with spin–orbit coupling (methods run: r²SCAN, r²SCAN+SOC) used 77 vCPU-minutes.", "A calculation may also rest on runs that weren't added for it."]}}